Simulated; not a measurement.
{"formula": "HfTiRu", "space_group": "Amm2", "property": "Bader charges", "method": {"name": "r²SCAN, with Bader's analysis of the density", "program": "our DFT code", "known_error": "In our tests on over 100 crystals, our DFT code's and VASP's mean charges of an element differed by 0.01 e in the median, and by about 0.3 e at most, in perchlorates, where our DFT code's match a calculation with all the electrons."}, "notes": ["Sites are numbered by element in the order of the structure's list, and are given only where an element's atoms differ by 0.05 e or more.", "A Bader charge is not an oxidation state: in a salt it's usually smaller, and in an alloy it also counts how the atoms share the space.", "Our own script averages the atoms' charges, and gives any maximum of the density on a bond between two like atoms of a non-metal or metalloid to those atoms.", "Electrons between the atoms, as in an electride, count as an atom's unless the density has a maximum there.", "The values leave out spin–orbit coupling."], "values": {"mean_charges_e": {"Hf": 0.88, "Ti": 0.96, "Ru": -1.85}, "charges_of_unlike_sites_e": {"Hf1": 0.47, "Hf2": 1.3, "Ti1": 1.24, "Ti2": 0.69}, "mean_basin_volumes_Å3": {"Hf": 16.1, "Ti": 11.8, "Ru": 22.6}}, "structure": {"cell": {"a": 4.597, "b": 3.194, "c": 13.773}, "sites": [["Hf", "2a", 0, 0, 0], ["Hf", "2b", 0.5, 0, 0.1607], ["Ti", "2a", 0, 0, 0.3184], ["Ti", "2b", 0.5, 0, 0.4673], ["Ru", "2a", 0, 0, 0.6632], ["Ru", "2b", 0.5, 0, 0.8221]], "relaxed_in": "r²SCAN", "starting_structure": "a calculated one from the Alexandria database"}, "ground_state": {"method": "r²SCAN", "program": "our DFT code", "energy_above_hull_meV_per_atom": 48, "magnetic_order": "none"}, "run_times": {"this_property": ["Our DFT code, r²SCAN single point with Bader charges (6 atoms, 972 k-points): 48 s on 4 vCPUs (AMD EPYC)."]}}